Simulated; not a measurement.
{"formula": "NbMoS3", "space_group": "P2_1/m", "property": "relaxed structure and formation energy", "method": {"name": "r²SCAN", "program": "dft", "known_error": "On compounds other than oxides and halides in our tests, it missed measured formation enthalpies by 0.06 eV per atom and volumes by 1.6% on average. Its competing phases and elements may have used any of our builds. Put on one zero, their energies agreed within 0.13 meV per atom in nine of ten, but about one magnetic run in fifty ended in another state."}, "notes": ["A learned potential took the relaxation's first steps, and DFT finished it. No distortion of lower symmetry was looked for, except any that an order of spins or orbitals brings, so the crystal may be unstable against one.", "The hull is built from a list of measured and predicted phases of these elements, in the same method. Most of those were relaxed by a learned potential and then loosely by DFT, which in a few left the potential's cell as it was.", "In our tests the cohesive energies of 22 transition metals missed by 0.4 eV per atom on average, and a compound carries its elements' errors in proportion.", "The states at the Fermi level are averaged over about 0.1 eV.", "A label such as S1 counts that element's sites, in the structure's order.", "The formation energy is relative to bcc Nb, bcc Mo and orthorhombic S₈.", "Our list of phases has no other structure of this formula, so none was compared.", "The relaxed crystal is itself among the listed phases, one from the Materials Project."], "values": {"formation_energy_eV_per_atom": -1.052, "energy_above_hull_meV_per_atom": 58, "cohesive_energy_eV_per_atom": 5.24, "band_gap_eV": 0.0, "states_at_fermi_level_per_eV_per_atom": 0.29, "unenhanced_sommerfeld_coefficient_mJ_per_K2_per_mol_of_atoms": 0.69, "density_g_per_cm3": 5.45, "volume_Å3_per_atom": 17.37, "magnetic_order": "none", "dimensions_of_bonding": 3, "is_polar": false, "nearest_neighbours_Å": {"Mo–S": 2.33, "Nb–S": 2.43}, "neighbours": {"Nb": "6 S at 2.43 to 2.79 Å and 4 Nb (2 at 2.90 and 2 at 3.28 Å) [NbS₆ octahedron, uneven bonds, angles 78 to 107°]", "Mo": "6 S at 2.33 to 2.64 Å and 4 Mo (2 at 2.78 and 2 at 3.28 Å) [MoS₆ octahedron, uneven bonds, angles 77 to 108°]", "S1": "3 Nb (2 at 2.59 and 1 at 2.79 Å) and 2 Mo at 2.64 Å", "S2": "3 Mo (1 at 2.33 and 2 at 2.37 Å)", "S3": "3 Nb (1 at 2.43 and 2 at 2.44 Å) and 1 Mo at 2.56 Å"}, "shortest_distances_of_other_pairs_Å": {"Nb–Mo": 3.32}, "lowest_mixture_of_other_formulas": [{"formula": "Nb2S3", "space_group": "P6_322", "share_of_atoms": 0.5, "formation_energy_eV_per_atom": -1.341, "structure_is_from": "our own calculations"}, {"formula": "MoS2", "space_group": "P6_3/mmc", "share_of_atoms": 0.45, "formation_energy_eV_per_atom": -0.977, "structure_is_from": "the Materials Project"}, {"formula": "Mo", "share_of_atoms": 0.05}], "energy_above_that_mixture_meV_per_atom": 58}, "structure": {"cell": {"a": 6.233, "b": 3.276, "c": 8.759, "beta": 103.82}, "sites": [["Nb", "2e", 0.1894, 0.25, 0.4923], ["Mo", "2e", 0.3875, 0.25, 0.879], ["S", "2e", 0.5315, 0.25, 0.3362], ["S", "2e", 0.7681, 0.25, 0.9843], ["S", "2e", 0.9954, 0.25, 0.7017]], "relaxed_in": "r²SCAN", "before_relaxation": {"source": "a calculated one from the Alexandria database", "space_group": "P2_1/m", "cell": {"a": 6.264, "b": 3.28, "c": 8.754, "beta": 103.69}, "sites": [["Nb", "2e", 0.1911, 0.25, 0.4925], ["Mo", "2e", 0.3871, 0.25, 0.8747], ["S", "2e", 0.5291, 0.25, 0.3361], ["S", "2e", 0.7673, 0.25, 0.9845], ["S", "2e", 0.9932, 0.25, 0.7026]]}}, "notes_on_the_results": {"notes": ["Through its 6 S, Nb shares a face with 1 Mo, edges with 6 Nb, and corners with 6 Mo. Through its 6 S, Mo shares a face with 1 Nb, edges with 4 Mo, and corners with 6 Nb.", "No lower state came from starting with parallel or opposed spins.", "Its electrons could fill whole bands, but these overlap the next by at least 1.49 eV."]}, "run_times": {"relaxation_and_ground_state": ["The learned potential PET-MAD, first guess at the structure, which DFT may not use (10 atoms): 11 s on 4 vCPUs (AMD EPYC).", "r²SCAN single point, 5 runs (10 atoms): from 11 s (180 k-points, light settings) to 15 s (216 k-points, light settings) on 4 vCPUs (Intel Xeon), summing to 67 s.", "r²SCAN single point, 9 runs: from 6 s (10 atoms, 180 k-points, spin-polarised, light settings) to 31 s (20 atoms, 90 k-points, spin-polarised, light settings) on 16 vCPUs, summing to 2.5 min.", "r²SCAN relaxation, 2 runs (10 atoms): 7 s (240 k-points, 8 steps) and 49 s (480 k-points, 5 steps) on 16 vCPUs.", "r²SCAN single point with band energies (10 atoms, 280 k-points, bands at 362 k-points): 17 s on 16 vCPUs (Intel Xeon).", "Together these used 64 vCPU-minutes."]}}